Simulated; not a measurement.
{"formula": "KTlS4", "space_group": "P1", "property": "refractive index and optical absorption", "method": {"name": "r²SCAN+rVV10 by independent particles, moved to HSE06's gap, without excitons, local fields, phonons or spin–orbit coupling", "program": "dft", "known_error": "In our tests on 54 crystals with direct gaps over 1.2 eV, it missed the refractive index measured below the gap by 3% on average, while Abbe numbers were about a quarter too high, and absorption near the edge was often only half the measured."}, "notes": ["Local fields, which are strong in a molecule or a molecular ion, would lower the index most along its bonds, and can halve the birefringence. If p, d or f levels of Tl form a band edge, spin–orbit coupling mixes them, which can brighten a weak or forbidden transition, though not one that parity forbids, and can shrink the spread between polarisations.", "The onsets share the error of HSE06's gap. In our tests on 150 semiconductors to which it gave 1 to 4 eV, HSE06 missed the measured gap by 0.3 eV on average, and was up to about 1 eV too narrow in ionic ones.", "Coordinates of k are in the reciprocal axes of the conventional cell.", "The remaining notes are on the crystal's structure and ground state.", "Without spin–orbit coupling, a narrow gap in r²SCAN+rVV10 of a compound of Sb, Te, Hg or Tl can be too wide as well as too narrow.", "With spin–orbit coupling a gap in r²SCAN+rVV10 is usually too narrow, so it needn't be nearer the real one than the gap without."], "caution": "Some of these results are doubtful; see the notes after them.", "values": {"refractive_index_at_long_wavelengths": 2.56, "electronic_permittivity": 6.61, "refractive_index_at_589_nm": 2.69, "refractive_index_at_589_nm_by_polarisation": {"nearly perpendicular to the bc plane": 2.32, "at 28° from b": 2.67, "at 32° from c": 3.07}, "birefringence_at_long_wavelengths": 0.508, "birefringence_at_589_nm": 0.754, "abbe_number": null, "onset_of_direct_absorption_at_1_per_μm_eV": 1.25, "onset_above_band_gap_eV": 0.07, "onset_of_direct_absorption_at_10_per_μm_eV": 2.39, "direct_absorption_at_589_nm_per_μm": 8.6, "efficiency_of_an_ideal_solar_cell_0.5_μm_thick_by_direct_absorption_percent": 29.2}, "structure": {"cell": {"a": 4.368, "b": 4.963, "c": 7.198, "alpha": 85.24, "beta": 83.32, "gamma": 89.02}, "sites": [["K", "1a", 0, 0, 0], ["Tl", "1a", 0.0032, 0.4703, 0.3972], ["S", "1a", 0.4403, 0.5233, 0.7401], ["S", "1a", 0.5, 0.4942, 0.0192], ["S", "1a", 0.4938, 0.9981, 0.389], ["S", "1a", 0.5592, 0.9416, 0.6665]], "relaxed_in": "r²SCAN+rVV10", "starting_structure": "a calculated one from the Alexandria database"}, "ground_state": {"method": "r²SCAN+rVV10", "program": "dft", "energy_above_hull_meV_per_atom": 55, "magnetic_order": "none"}, "notes_on_the_results": {"notes": ["Every transition is moved up by 0.48 eV, which makes the least direct gap 1.18 eV, as in HSE06. That is also its band gap.", "The transition across r²SCAN+rVV10's least direct gap, at the zone-boundary point k = (0.5, 0, 0.5), is weak: its Kane energy 2|p|²/m is 0.91 eV, as a mean over polarisations. The first transition at that point whose mean Kane energy is 1 eV or more lies 1.37 eV higher.", "Some polarisation reaches 1 per μm at 1.19 eV, and at 1.77 eV all of them do, a spread of 0.58 eV. The first polarisation lies at 8° from a and the last nearly perpendicular to the ab plane, 88° apart.", "Up to 8 eV, the mean ε₂, smoothed by 0.1 eV, has peaks of 2.6 at 1.9 eV, 6.7 at 4.2 eV and 6.4 at 5.8 eV.", "Light of 589 nm lies above the direct gap, so the index there is the real part of a complex one, which we haven't tested and which can change fast with the wavelength. The mean index doesn't rise from 656 nm to 486, where it is 2.82 and 2.68, so it has no Abbe number.", "The mean indices, the absorption, its onsets and the efficiency are from n and k averaged over the three principal polarisations, whose permittivities are the eigenvalues of the complex tensor. The electronic permittivity is the mean of those eigenvalues in the static limit, and so needn't be the mean index squared. At 589 nm the three polarisations have indices of 2.32, 2.74 and 3.01, and coefficients 4πk/λ of 6.1, 17 and 3.2 per μm. The principal polarisations aren't all linear here, so their indices differ from those of linear ones, which give the birefringence. The onsets that are given for single polarisations are for linear ones, which needn't be these. Where the polarisations differ much, a real film or powder can be far from their mean, depending on its grains' size and orientation.", "Sunlight (AM1.5G) offers 40.9 mA/cm² above the band gap of 1.18 eV, of which a film 500 nm thick on a mirror, with no reflection at its front, absorbs 35.9. With only the radiative loss of a perfect absorber with that gap, a film's efficiency would be 29.2%.", "Spin–orbit coupling, which is left out, narrows the least direct gap by 0.15 eV, and may move the onsets by as much.", "The remaining notes are on the crystal's structure and ground state.", "The crystal's relaxation moved far from the starting structure."]}, "run_times": {"this_property": ["HSE06 single point with band energies (6 atoms, 96 k-points, bands at 5 k-points): 10 s on 16 vCPUs (AMD EPYC).", "r²SCAN+rVV10 single point with independent-particle optics (6 atoms, 224 k-points, 52 bands, k·p interpolation between the k-points): 30 s on 4 vCPUs (AMD EPYC).", "r²SCAN+rVV10 single point with independent-particle optics (6 atoms, 224 k-points, 1 k-point for the optics, 10 empty bands): 17 s on 4 vCPUs (AMD EPYC).", "Together these used 5.8 vCPU-minutes."]}}